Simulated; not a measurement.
{"formula": "Y5IrS4", "space_group": "I4/mmm", "property": "plasma frequency and Fermi velocity", "method": {"name": "r²SCAN", "program": "The DFT code and BoltzTraP2 26.3.1", "known_error": "In our tests on 28 metals, its plasma frequencies missed the measured ones by 13% in the median and were mostly too high, most of all in the magnets Fe and FeSn, at 1.7 and 2.6 times the measured."}, "notes": ["BoltzTraP2 interpolated the bands from 1596 irreducible k-points. The sums over the Fermi surface are at 300 K, without spin–orbit coupling. The plasma frequency is Drude's, unscreened. All electrons are taken to have one mean free path λ, which isn't calculated. Correlations that make electrons heavier are left out."], "structure": {"cell": {"a": 3.939, "c": 28.127}, "sites": [["Y", "2a", 0, 0, 0], ["Y", "4e", 0, 0, 0.2039], ["Y", "4e", 0, 0, 0.4032], ["Ir", "2b", 0, 0, 0.5], ["S", "4e", 0, 0, 0.1049], ["S", "4e", 0, 0, 0.3027]], "relaxed_in": "r²SCAN", "starting_structure": "a calculated one from the Alexandria database"}, "values": {"plasma_frequency_eV": 3.7, "rms_fermi_velocity_1e5_m_per_s": 5.04, "resistivity_times_mean_free_path_1e-16_ohm_m2": 20.5, "lowest_plasma_frequency_eV": 2.35, "highest_plasma_frequency_eV": 4.21, "resistivity_times_mean_free_path_along_best_axis_1e-16_ohm_m2": 16.1, "resistivity_times_mean_free_path_along_worst_axis_1e-16_ohm_m2": 45.7}, "ground_state": {"method": "r²SCAN", "program": "dft", "energy_above_hull_meV_per_atom": 44, "magnetic_order": "none"}, "notes_on_the_results": {"notes": ["The plasma frequency is 4.21 eV in the ab plane and 2.35 along c, with a root mean square of 3.70. On their own k-mesh, these sums have 0.45 states per eV and atom at the Fermi level.", "The resistivity times λ is 16.1 × 10⁻¹⁶ Ω m² in the ab plane and 45.7 along c, with a harmonic mean of 20.5."]}, "run_times": {"this_property": ["r²SCAN single point with band energies (10 atoms, 200 k-points, bands at 45 k-points): 12 s on 4 vCPUs (AMD EPYC).", "r²SCAN single point with band energies, 8 runs (10 atoms, 200 k-points): from 9 s (bands at 119 k-points) to 39 s (bands at 1,596 k-points) on 16 vCPUs (AMD EPYC), summing to 2.2 min.", "BoltzTraP2, band interpolation and Boltzmann transport, 5 runs (10 atoms, 7 bands): from 3 s (45 irreducible k-points) to 19 s (1,596 irreducible k-points) on 4 vCPUs (Intel Xeon), summing to 40 s.", "Together these used 38 vCPU-minutes."]}}